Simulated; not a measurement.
{"formula": "KLa2NbO6", "space_group": "C2/m", "property": "Seebeck coefficient against doping and temperature", "of": {"carriers": "electrons"}, "method": {"name": "Boltzmann equation at a constant relaxation time, on HSE06's bands with spin–orbit coupling, as our own script fitted them to its levels and r²SCAN's", "program": "The DFT code and BoltzTraP2 26.3.1", "known_error": "In our only tests with gaps over 1 eV in r²SCAN, on three oxides and TiCoSb, whose gaps reach 2.2 eV, it fell short of all 14 measured coefficients, typically by a third. Our checks add no k-points between the lines that a note describes, so a value can occasionally be off by several times what they show, above all where many bands cross near an edge, as in a supercell."}, "notes": ["Each mass is that of one parabolic band with as many electrons and the same conductivity or Seebeck coefficient.", "The values without an axis are for grains of all orientations side by side. In so low a symmetry the axes are the conductivity's principal ones, which are found anew at each doping and temperature.", "While one sign of carrier conducts, the coefficient depends on how the relaxation time changes with energy, and not on its length. The second set of values has scattering in proportion to the density of states, which in doped crystals missed measurements by more, nearly always falling short, and sometimes had the wrong sign.", "The highest power factor is sought among the dopings of 10¹⁷ to 10²¹ per cm³ that give the coefficient the carriers' own sign, and leave the Fermi level within 0.5 eV of the gap.", "Doping only moves the Fermi level in the static crystal's bands, which is crude at 10²¹ per cm³. Phonon drag and polarons are left out, and whether the crystal can be so doped or so heated isn't calculated.", "The remaining notes are on the crystal's structure and ground state.", "In a wide-gap oxide of Ti, V, Nb, Ta, Mo or W, the gap in r²SCAN is typically 0 to 15% below the measured edge of absorption, by our tests."], "structure": {"cell": {"a": 12.763, "b": 5.788, "c": 8.9, "beta": 106.1}, "sites": [["K", "4i", 0.1149, 0, 0.4818], ["La", "4i", 0.1299, 0, 0.9279], ["La", "4i", 0.4105, 0, 0.7931], ["Nb", "4i", 0.3411, 0, 0.2973], ["O", "4g", 0, 0.2524, 0], ["O", "4i", 0.3224, 0, 0.4942], ["O", "8j", 0.0489, 0.2702, 0.7058], ["O", "8j", 0.2375, 0.2307, 0.1691]], "relaxed_in": "r²SCAN", "starting_structure": "a calculated one from the Materials Project"}, "values": {"net_doping_per_cm3": [1e+18, 1e+19, 1e+20, 1e+21], "seebeck_coefficient_microvolt_per_K": {"300 K": [-627, -429, -233, -63], "600 K": [-693, -494, -297, -105], "900 K": [-728, -530, -332, -137]}, "seebeck_coefficient_with_scattering_by_density_of_states_microvolt_per_K": {"300 K": [-603, -405, -210, -52], "600 K": [-671, -473, -275, -89], "900 K": [-706, -507, -309, -113]}, "seebeck_coefficient_by_axis_microvolt_per_K": {"best conducting": {"300 K": [-633, -435, -239, -70], "600 K": [-701, -503, -305, -114], "900 K": [-737, -539, -341, -146]}, "second": {"300 K": [-608, -409, -212, -25], "600 K": [-656, -458, -259, -60], "900 K": [-688, -489, -290, -96]}, "third": {"300 K": [-650, -452, -257, -84], "600 K": [-716, -517, -319, -112], "900 K": [-740, -541, -342, -133]}}, "conductivity_over_relaxation_time_1e18_per_ohm_m_s": {"300 K": [0.013, 0.13, 1.2, 10], "600 K": [0.011, 0.11, 1.1, 9.2], "900 K": [0.0092, 0.091, 0.9, 7.8]}, "conductivity_over_relaxation_time_by_axis_1e18_per_ohm_m_s": {"best conducting": {"300 K": [0.024, 0.24, 2.4, 22], "600 K": [0.022, 0.22, 2.2, 20], "900 K": [0.019, 0.19, 1.9, 17]}, "second": {"300 K": [0.01, 0.1, 1.0, 5.7], "600 K": [0.0072, 0.072, 0.69, 4.4], "900 K": [0.005, 0.05, 0.48, 3.4]}, "third": {"300 K": [0.0032, 0.032, 0.32, 3.8], "600 K": [0.0034, 0.034, 0.34, 3.4], "900 K": [0.0031, 0.031, 0.31, 2.8]}}, "fermi_level_above_the_conduction_band_bottom_eV": {"300 K": [-0.13, -0.07, -0.01, 0.11], "600 K": [-0.31, -0.19, -0.07, 0.1], "900 K": [-0.51, -0.33, -0.15, 0.07]}, "conductivity_mass_in_electron_masses": {"300 K": [2.2, 2.2, 2.3, 2.7], "600 K": [2.6, 2.6, 2.6, 3.1], "900 K": [3.1, 3.1, 3.1, 3.6]}, "seebeck_mass_in_electron_masses": {"300 K": [2.8, 2.8, 2.7, 2.1], "600 K": [2.3, 2.3, 2.3, 1.9], "900 K": [2.1, 2.1, 2.0, 1.8]}, "highest_power_factor_over_relaxation_time_1e10_W_per_m_K2_s": {"300 K": 7.6, "600 K": 13, "900 K": 16}, "doping_at_that_power_factor_per_cm3": {"300 K": 2e+20, "600 K": 4e+20, "900 K": 6e+20}, "seebeck_coefficient_at_that_power_factor_microvolt_per_K": {"300 K": -164, "600 K": -177, "900 K": -185}, "gap_of_these_bands_eV": 5.26}, "ground_state": {"method": "r²SCAN", "program": "dft", "energy_above_hull_meV_per_atom": 0, "magnetic_order": "none"}, "notes_on_the_results": {"notes": ["The bands are r²SCAN's, corrected by a fit to HSE06's own levels at 36 k-points. Near the edges the fit misses a point that is left out of it by about 3 meV, on average.", "The bands have a gap of 5.26 eV, against a gap of 4.22 eV in r²SCAN with spin–orbit coupling. HSE06 places f bands only roughly, so these results would be unreliable if the narrow f bands of La lay near a band edge, which this calculation doesn't tell.", "Within 0.3 eV of their bottom, the conduction bands have minima at the zone-boundary point k = (1, 0, −0.5) (one valley) and at a point near k = (0.39, 0, −0.52) (2 valleys, 0.30 eV higher). Here k is in the reciprocal axes of the conventional cell. Valleys with a barrier of under 15 meV between them count as one. Where two bands cross, the interpolation can make the crossing look like a valley.", "The sums count the calculated bands' states within 1.2 eV of the band edges, with BoltzTraP2's limit on the Fermi function's argument (fd._FD_XMAX) set to 60. For the second set, our script finds the mean squared velocity at each energy in bins of 0.005 meV, on up to eight randomly shifted k-meshes.", "BoltzTraP2 interpolated the bands from 367 k-points that symmetry leaves distinct, and misses further points near the edges by about 1 meV. The crystal's lattice planes lie up to 8.6 Å apart, so each k-point near a band edge was put on a line of 12 across the zone, at right angles to those planes. As a check, the sums were repeated with lines of half as many, and with a Fourier series that is smoother from one line to the next, each time with other random shifts. That changes the given tables of Seebeck coefficients and conductivities by 1% or less, with a coefficient's size taken as at least 86 μV/K and at most 500."]}, "run_times": {"this_property": ["r²SCAN+SOC single point with band energies, 5 runs (20 atoms, 30 k-points): from 19 s (bands at 6 k-points) to 39 s (bands at 50 k-points) on 16 vCPUs (AMD EPYC), summing to 2.6 min.", "Gaussian-process model of a hybrid's correction to the bands, 3 runs: 1 to 2 s each on 4 vCPUs (Intel Xeon), summing to 4 s.", "HSE06+SOC single point with band energies, 3 runs (20 atoms, 15 k-points, light settings): from 69 s (bands at 9 k-points) to 76 s (bands at 12 k-points) on 32 vCPUs (AMD EPYC), summing to 3.6 min.", "r²SCAN+SOC single point with band energies, 3 runs (20 atoms, 30 k-points, bands at 81 k-points): 2.4 to 2.5 min each on 16 vCPUs (Intel Xeon), summing to 7.3 min.", "BoltzTraP2, band interpolation and Boltzmann transport, 3 runs (20 atoms, 22 bands): from 25 s (187 irreducible k-points) to 39 s (367 irreducible k-points) on 4 vCPUs (AMD EPYC), summing to 93 s.", "BoltzTraP2, band interpolation and search for valleys (20 atoms, 22 bands, 130 irreducible k-points): 3 s on 4 vCPUs (AMD EPYC).", "Together these used 4.7 vCPU-hours."]}}